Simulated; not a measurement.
{"formula": "ScAlN2", "space_group": "Pmc2_1", "property": "surface energy and band edges", "of": {"face": "(1 0 0)", "terminations": ["AlN, with ScN at 1.66 Å beneath it as cut", "ScN, with AlN at 1.66 Å beneath it as cut"]}, "method": {"name": "r²SCAN on a slab, with HSE06 for the band edges that are marked so", "program": "dft", "known_error": "In our tests on ten faces, ionisation energies were on average 0.4 eV off in HSE06 and 0.8 in r²SCAN, and up to 1.1 and 1.7 too low (MgO), and seven faces' affinities 0.3 and 0.4 eV off on average, and up to 0.9 and 1.2; the surface energy is untested."}, "notes": ["The band edges are the crystal's own, and leave out the face's states in the gap, which either side may hold.", "The cut breaks 6.8 Al–N (1.95 Å) and 6.8 Sc–N (2.05 Å) bonds per nm², for the two new faces together.", "The slab's two sides differ, so its energy and stress are their means, and any pair of numbers is in the order of the terminations.", "The slab is bare and stoichiometric. A learned potential (PET-OMat) chose its cut and starting positions, from which r²SCAN relaxed it, with its middle held. A reconstruction may have been missed.", "The remaining notes are on the crystal's structure and ground state.", "The gap in r²SCAN is typically 20 to 30% too narrow, by our tests."], "caution": "Some of these results are doubtful; see the notes after them.", "values": {"mean_surface_energy_J_per_m2": 1.82, "ionisation_energy_eV": [6.19, 3.3], "electron_affinity_eV": [2.76, -0.12], "ionisation_energy_hse06_eV": [6.79, 3.77], "electron_affinity_hse06_eV": [2.56, -0.46], "empty_surface_states_below_conduction_bottom_eV": 1.58, "mean_tensile_surface_stress_averaged_over_directions_N_per_m": 0.4, "outer_atoms_move_out_from_slab_middle_A": [{"Al": -0.28, "N": 0.01}, {"Sc": 0.0, "N": -0.13}]}, "structure": {"cell": {"a": 3.323, "b": 5.904, "c": 4.952}, "sites": [["Sc", "2a", 0, 0.1755, 0], ["Al", "2b", 0.5, 0.3403, 0.4814], ["N", "2a", 0, 0.1831, 0.5643], ["N", "2b", 0.5, 0.3594, 0.1015]], "relaxed_in": "r²SCAN", "starting_structure": "an ordered model of a disordered alloy, made by putting other elements into a structure from the Materials Project or the Crystallography Open Database and relaxing it with the learned potential PET-OMat", "slab": {"atoms": 48, "thickness_A": 19.9, "surface_cell": {"a": 4.95, "b": 5.9, "gamma": 90.0}}}, "ground_state": {"method": "r²SCAN", "program": "dft", "energy_above_hull_meV_per_atom": 197, "magnetic_order": "none"}, "notes_on_the_results": {"notes": ["The lowest of the face's empty states lies only 1.46 eV under the lower of the two vacuum levels. If it's on that side, it may reach well outside the face.", "The remaining notes are on the crystal's structure and ground state.", "Another structure of this formula, one from the Materials Project in space group Pna2_1, lies 20 meV per atom below the crystal."]}, "run_times": {"this_property": ["The learned potential PET-OMat, first guess at the structure, which DFT may not use (8 atoms): 8 s on 4 vCPUs (Intel Xeon).", "The learned potential PET-OMat, screening and relaxations of candidate slabs, 4 runs (at most 128 atoms): from 31 s (1 face) to 4.2 min (13 faces) on 16 vCPUs, summing to 6.7 min.", "r²SCAN relaxation in a fixed cell, 6 runs (cell with vacuum): from 9 s (24 atoms, 20 k-points, 5 steps) to 18 s (48 atoms, 12 k-points, 5 steps) on 16 vCPUs (AMD EPYC), summing to 88 s.", "r²SCAN single point, 10 runs: from 4 s (8 atoms, 160 k-points) to 40 s (32 atoms, 35 k-points, cell with vacuum) on 4 vCPUs, summing to 2.5 min.", "r²SCAN single point, 7 runs: from 11 s (32 atoms, 20 k-points, cell with vacuum) to 87 s (40 atoms, 170 k-points, cell with vacuum) on 16 vCPUs (AMD EPYC), summing to 3.0 min.", "r²SCAN single point with band energies, 3 runs (cell with vacuum): from 26 s (32 atoms, 35 k-points, bands at 37 k-points) to 35 s (48 atoms, 20 k-points, bands at 28 k-points) on 16 vCPUs (AMD EPYC), summing to 95 s.", "r²SCAN single point with band energies, 2 runs (8 atoms, bands at 1 k-point): 4 s (64 k-points) and 6 s (108 k-points) on 4 vCPUs.", "HSE06 single point with band energies (8 atoms, 64 k-points, bands at 2 k-points): 11 s on 16 vCPUs (AMD EPYC).", "HSE06 single point, 3 runs (cell with vacuum): from 49 s (24 atoms, 12 k-points) to 2.1 min (32 atoms, 9 k-points) on 16 vCPUs (AMD EPYC), summing to 5.0 min.", "Together these used 5.0 vCPU-hours.", "These runs were for 4 cuts of its faces together."]}}